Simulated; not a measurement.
{"formula": "CaIrZnSn", "space_group": "Amm2", "property": "relaxed structure and formation energy", "method": {"name": "r²SCAN", "program": "our DFT code", "known_error": "On alloys and other crystals with few anions or none in our tests, it missed measured formation enthalpies by 0.05 eV per atom and volumes by 1.5% on average. Its competing phases and elements may have used any of our builds. Put on one zero, their energies agreed within 0.13 meV per atom in nine of ten, but about one magnetic run in fifty ended in another state."}, "notes": ["A learned potential took the relaxation's first steps, and DFT finished it. No distortion of lower symmetry was looked for, except any that an order of spins or orbitals brings, so the crystal may be unstable against one.", "The values with spin–orbit coupling rest on a further run, with no atom moved. All the others leave it out. In our tests on six compounds, our DFT code and VASP differed by 0.01 eV per atom on average in the coupling's effect on the formation energy.", "The hull is built from a list of measured and predicted phases of these elements, in the same method. Most of those were relaxed by a learned potential and then loosely by DFT, which in a few left the potential's cell as it was.", "In our tests the cohesive energies of 22 transition metals missed by 0.4 eV per atom on average, and a compound carries its elements' errors in proportion.", "The states at the Fermi level are averaged over about 0.1 eV.", "A label such as Ca1 counts that element's sites, in the structure's order.", "The formation energy is relative to fcc Ca, fcc Ir, hcp Zn and grey Sn.", "Our list of phases has no other structure of this formula, so none was compared.", "r²SCAN puts grey tin, the reference for Sn, about 0.1 eV per atom too far below white tin, the metal (against the real difference in Mehl et al., arXiv:2010.07168). So a metal's formation energy can be about 0.1 eV too high for each Sn atom, as our fit to measured intermetallics also finds, with a wide scatter. That changes its energy above the hull only where elemental Sn is a competing phase."], "values": {"formation_energy_eV_per_atom": -0.502, "energy_above_hull_meV_per_atom": 49, "cohesive_energy_eV_per_atom": 3.99, "band_gap_eV": 0.0, "states_at_fermi_level_per_eV_per_atom": 0.47, "unenhanced_sommerfeld_coefficient_mJ_per_K2_per_mol_of_atoms": 1.1, "density_g_per_cm3": 8.34, "volume_Å3_per_atom": 20.73, "magnetic_order": "none", "formation_energy_with_spin_orbit_eV_per_atom": -0.489, "band_gap_with_spin_orbit_eV": 0.0, "states_at_fermi_level_with_spin_orbit_per_eV_per_atom": 0.47, "dimensions_of_bonding": 3, "is_polar": true, "nearest_neighbours_Å": {"Ir–Zn": 2.62, "Ir–Sn": 2.65, "Ca–Ir": 2.84}, "neighbours": {"Ca1": "3 Ir (1 at 2.84 and 2 at 3.14 Å), 4 Sn at 3.22 Å and 6 Zn (2 at 3.25 and 4 at 3.40 Å)", "Ca2": "3 Ir (1 at 2.92 and 2 at 3.08 Å), 6 Sn (2 at 3.28 and 4 at 3.46 Å) and 4 Zn at 3.30 Å", "Ir1": "4 Zn at 2.62 Å, 2 Sn at 2.65 Å and 3 Ca (1 at 2.84 and 2 at 3.14 Å)", "Ir2": "4 Sn at 2.70 Å, 2 Zn at 2.72 Å and 3 Ca (1 at 2.92 and 2 at 3.08 Å)", "Zn": "3 Ir (2 at 2.62 and 1 at 2.72 Å), 1 Zn at 2.85 Å, 3 Sn (2 at 3.02 and 1 at 3.27 Å) and 5 Ca (1 at 3.25, 2 at 3.30 and 2 at 3.40 Å)", "Sn": "3 Ir (1 at 2.65 and 2 at 2.70 Å), 3 Zn (2 at 3.02 and 1 at 3.27 Å), 1 Sn at 3.09 Å and 5 Ca (2 at 3.22, 1 at 3.28 and 2 at 3.46 Å)"}, "lowest_mixture_of_other_formulas": [{"formula": "CaIr2Zn3", "space_group": "P6/mmm", "share_of_atoms": 0.45, "formation_energy_eV_per_atom": -0.429, "structure_is_by_analogy": true}, {"formula": "CaIrSn2", "space_group": "Cmcm", "share_of_atoms": 0.3, "formation_energy_eV_per_atom": -0.629, "structure_is_from": "the Materials Project"}, {"formula": "Ca3IrSn3", "space_group": "C2/m", "share_of_atoms": 0.175, "formation_energy_eV_per_atom": -0.712, "structure_is_from": "Alexandria"}, {"formula": "CaZnSn", "space_group": "P6_3mc", "share_of_atoms": 0.075, "formation_energy_eV_per_atom": -0.59, "structure_is_from": "the Materials Project"}], "energy_above_that_mixture_meV_per_atom": 49}, "structure": {"cell": {"a": 7.587, "b": 4.237, "c": 10.32}, "sites": [["Ca", "2a", 0, 0, 0], ["Ca", "2b", 0.5, 0, 0.1296], ["Ir", "2a", 0, 0, 0.2751], ["Ir", "2b", 0.5, 0, 0.8464], ["Zn", "4c", 0.188, 0, 0.7172], ["Sn", "4c", 0.2963, 0, 0.4103]], "relaxed_in": "r²SCAN", "before_relaxation": {"source": "a calculated one from the Open Quantum Materials Database", "space_group": "Amm2", "cell": {"a": 7.615, "b": 4.266, "c": 10.34}, "sites": [["Ca", "2a", 0, 0, 0], ["Ca", "2b", 0.5, 0, 0.1366], ["Ir", "2a", 0, 0, 0.2778], ["Ir", "2b", 0.5, 0, 0.8517], ["Zn", "4c", 0.1903, 0, 0.7158], ["Sn", "4c", 0.2954, 0, 0.4181]]}}, "notes_on_the_results": {"notes": ["No lower state came from starting with parallel or opposed spins."]}, "run_times": {"relaxation_and_ground_state": ["The learned potential PET-MAD, first guess at the structure, which DFT may not use (8 atoms): 13 s on 4 vCPUs (AMD EPYC).", "Our DFT code, r²SCAN single point, 8 runs (8 atoms): from 12 s (240 k-points, light settings) to 41 s (240 k-points, spin-polarised, light settings) on 4 vCPUs (Intel Xeon), summing to 3.9 min.", "Our DFT code, r²SCAN single point, 4 runs (16 atoms, spin-polarised, light settings): from 20 s to 27 s (both of those: 120 k-points) on 16 vCPUs (Intel Xeon), summing to 99 s.", "Our DFT code, r²SCAN relaxation, 2 runs (8 atoms, 6 steps): 11 s (240 k-points) and 21 s (540 k-points) on 16 vCPUs.", "Our DFT code, r²SCAN single point with band energies (8 atoms, 288 k-points, bands at 244 k-points): 21 s on 16 vCPUs (Intel Xeon).", "Our DFT code, r²SCAN single point with density of states (8 atoms, 108 k-points, 864-point k-mesh for the density of states): 37 s on 4 vCPUs (Intel Xeon).", "Our DFT code, r²SCAN+SOC single point with density of states (8 atoms, 108 k-points, 864-point k-mesh for the density of states): 37 s on 16 vCPUs (Intel Xeon).", "Together these used 69 vCPU-minutes."]}}